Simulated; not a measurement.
{"formula": "Zr2MoO6", "space_group": "P-1", "property": "band gap", "method": {"name": "HSE06, without phonons or spin–orbit coupling", "program": "dft", "known_error": "In our one test on a magnet of a 4d or 5d metal HSE06's gap was about 2 eV wider than the measured one, and in 44 magnetic insulators of 3d metals it missed by 0.7 eV on average."}, "notes": ["Those differ slightly, which adds to the error of any difference between the runs, and can by itself fail a check.", "The least direct gap is taken within one spin.", "HSE06's band edges were sought on its k-mesh, at points where the ground state's bands lie at or near their edges, and where its own levels pointed to a narrower gap. So a place that symmetry doesn't fix is usually taken from those bands, and is only rough.", "An atomic sphere holds only a third to three quarters of a 4d or 5d ion's spin.", "Coordinates of k are in the reciprocal axes of the conventional cell.", "The remaining notes are on the crystal's structure and ground state.", "The gap in r²SCAN+U may be too narrow, but a U on Mo or W can also open a gap in a crystal that is really a metal.", "r²SCAN+U can choose the wrong magnetic order, or give one to a crystal that really has none."], "caution": "Some of these results are doubtful; see the notes after them.", "values": {"band_gap_eV": 1.77, "gap_type": "indirect, but nearly direct", "valence_top_at": "near k = (0.25, 0.06, −0.06)", "conduction_bottom_at": "near k = (0.21, 0.15, −0.18)", "least_direct_gap_eV": 1.79, "least_direct_gap_at": "near k = (0.23, 0.13, −0.12)", "sizes_of_the_largest_moments_within_atomic_spheres_μB": {"Mo": 1.12}}, "structure": {"cell": {"a": 3.333, "b": 4.072, "c": 7.944, "alpha": 75.59, "beta": 78.69, "gamma": 89.79}, "sites": [["Zr", "2i", 0.3229, 0.3294, 0.3435], ["Mo", "1a", 0, 0, 0], ["O", "2i", 0.1163, 0.7931, 0.791], ["O", "2i", 0.2657, 0.7552, 0.4648], ["O", "2i", 0.4239, 0.7324, 0.1171]], "relaxed_in": "r²SCAN+U (U = 2.7 eV on Mo)", "starting_structure": "a calculated one from the Alexandria database"}, "ground_state": {"method": "r²SCAN+U", "program": "dft", "energy_above_hull_meV_per_atom": 74, "band_gap_eV": 1.49, "magnetic_order": "ferromagnetic", "kind_of_order_is_decided_in_this_method": false}, "notes_on_the_results": {"notes": ["At their nearest, the two edges' k-points lie 0.20 Å⁻¹ apart.", "Both edges belong to the majority spin.", "HSE06 can hold up moments and open a false gap in a compound of a 4d or 5d metal that is really a metal, as many ruthenates and molybdates are.", "The remaining notes are on the crystal's structure and ground state.", "The magnetic order is undecided, since the lowest states are too close to rank with confidence.", "The gap depends on the order: in r²SCAN+U and on the same k-points, another state, with opposed spins and no net moment, has a gap that is 0.15 eV wider.", "A U works against bonds between atoms of Mo or W, and favours moments in their place: in our tests with r²SCAN, it removed the pairs of MoO₂'s measured structure, and took the real La₂Mo₂O₇ from 9 to 67 meV per atom above the hull. Here such atoms have moments and lie near enough to bond, so those moments, the structure and any gap may be false, and the crystal may seem more stable than it is."]}, "run_times": {"this_property": ["HSE06 single point with band energies (9 atoms, 80 k-points, bands at 7 k-points, spin-polarised): 24 s on 16 vCPUs (AMD EPYC).", "PBEsol+U single point, 2 runs (9 atoms, 32 k-points, spin-polarised): 6 s each on 4 vCPUs (AMD EPYC).", "PBEsol+U search for the lowest filling of the orbitals (9 atoms, 32 k-points, spin-polarised, light settings): 17 s on 4 vCPUs (AMD EPYC).", "HSE06 single point with band energies (9 atoms, 80 k-points, bands at 7 k-points, spin-polarised): 1.7 min on 16 vCPUs (AMD EPYC).", "Together these used 35 vCPU-minutes."]}}